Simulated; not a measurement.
{"title": "Selective deposition: the packing of a layer of SiMe₃(OMe) [methoxytrimethylsilane] on bare Mo(110)", "series": [{"series": "Selective deposition: a layer of SiMe₃(OMe) [methoxytrimethylsilane] on each surface", "what_changes": "the surface"}, {"series": "Selective deposition: a layer of each inhibitor on bare Mo(110)", "what_changes": "the inhibitor"}], "layer": "a layer of SiC₄H₁₁O from SiMe₃(OMe), held by C–Mo and O–Mo bonds", "equation": "SiMe₃(OMe) → SiC₄H₁₁O* + ½ H₂", "notation": "A star marks what is bound to the surface.", "method": {"slab": "The slab was cut from the bulk crystal, with 4 atomic layers. The lowest 2 are held at the bulk's places. Its pattern was then repeated in a wider cell. For this record DFT relaxed all but the 44 held atoms of the slab's 88 (Mo₈₈), in a periodic cell of 12.96 by 13.34 Å at 117° (1.54 nm²) that is 25 Å high.", "dft": "Plane-wave PAW DFT, with a cutoff of 540 eV (around which the plane waves fade out), a 2×2 mesh of k-points shifted from Γ by 0.5 and 0.5 of a step, Gaussian smearing of 0.2 eV and a dipole correction. Each gas is one molecule in a box, at the same cutoff. Structures were converged on r²SCAN+rVV10's own forces, nearly always to 0.04 eV/Å, and to 0.1 unless a doubt says otherwise, by our optimiser, in which a learned potential only chooses the next point. Each energy is then a single point with a search for lower electronic states, magnetic ones included. The values in optB88-vdW, rev-vdW-DF2 and RPBE are such single points on r²SCAN+rVV10's structures, and not those methods' own minima or saddles. RPBE has no dispersion term, so can put a state that dispersion binds, as it does a large adsorbed molecule, far too high.", "form": "Its form is the product of a first reaction on the clean face: scission of one of its C–H bonds. Our rule on r²SCAN+rVV10's rates picked it as the likeliest to last, of the forms that were calculated. The hydrogen that it leaves on the face is taken to go as H₂, with no barrier calculated. The fragment may well go on to lose more, which this layer leaves out.", "search": "Molecules were added one at a time, from 501 starts in all, which the potential PET-MAD (PET-MAD-S 1.6, learned from r²SCAN without spin), with D3(BJ) added, relaxed and ranked. The molecules could change their sites, and evenly spaced starts were tried too. The best were also annealed from 450 K with a second learned potential. At each listed coverage DFT took a few steps from the best few of each search, and relaxed the lowest. A lower packing may exist."}, "known_errors": ["This method's transition states missed our check against measurements: r²SCAN+rVV10 put 18 of 19, mostly of small molecules on silicon and metals, lower against the gas than experiments do, and was off by 0.38 eV on average (76% of their mean size, or 3.7 decades in a rate at 250 °C), and rev-vdW-DF2 by 0.30 eV (59%). A second check judged r²SCAN+rVV10's mean errors by pass marks that we fixed beforehand. Its measurements are mostly of small molecules, and its desorptions mostly of weakly bound ones, near 200 K. The 55 free-energy barriers to desorption from metals were 22% off, mostly too high, which passes, but is no better than guessing one value for all (rev-vdW-DF2 was 30% off, mostly too low, and misses). Without Au and Ag r²SCAN+rVV10's error is 32%, which would miss. The 31 on bare oxides and graphite were 18% off, which passes (rev-vdW-DF2 was 29% off, and misses). The 20 prefactors of desorption were 1.5 decades off, mostly too high, which only just passes, but is no better than guessing one value for all. The 16 free-energy barriers to a first reaction on metals were 26% off, mostly too low, which misses (rev-vdW-DF2 was 26% off, mostly too low, and misses). The 14 free-energy barriers to a layer's decomposition on metals were 51% off, mostly too high, which misses, and is no better than guessing one value for all (rev-vdW-DF2 was 50% off, and misses). The worst was four times too high, in a perfect layer that left its fragments no free site, and 3 more layers gave no value. The 10 chances that a precursor reacts at a collision were 4.2 decades off, too high in 8, which misses, and is no better than guessing one value for all (rev-vdW-DF2 was 4.0 decades off, too high in 8, and misses). About half of those references are our estimates from the dose that saturates a face, whereas the calculation is for its best site. The 12 chances that H₂ or CH₄ reacts at a collision with a metal were 1.6 decades off, too high in 12, which passes (rev-vdW-DF2 was 1.0 decades off, too high in 10, and passes). The 43 full layers' densities were 27% off, which misses. On metals the outcome was right for 42 of 43 molecules that react on heating, and 18 of 27 that leave whole, which misses. Another 5 of its slowest cases hadn't ended. No rate was checked for a precursor of Mo, Ru or Hf, on a native oxide, or for any precursor on a layer.", "Of 30 random early layers that were searched again, twice as hard and from another seed, 28 (nine on conductors) were compared in r²SCAN+rVV10, as the other two had since been given another form. The full layer's count changed in 10 (36%), by one molecule in seven and by two in three, so its density is rough. At the same coverage the mean energy of adding moved by 0.05 eV on average (4% of its mean size), either way. The first molecule's moved by over 0.1 eV in five, and by 0.69 eV (32%) at most.", "Every molecule takes one form, that of the first on the clean face, and counts only if it lies about as close to the face as that. Later reactions, such as further bonds to the face or cross-links, are left out, as are the barriers to adding each molecule. The cell holds a whole number of molecules, so the density comes in steps of 0.65 per nm². A real layer has disorder and gaps that so small a cell can't show.", "Energies are electronic ones, extrapolated to no smearing, with no zero-point, thermal or entropy terms and no spin–orbit coupling. They hold for this slab and coverage, and the slab's size wasn't varied for this case.", "These are calculated steps on ideal slabs, and no forecast of whether or where a film grows, even where the methods agree. A rule that we built on such steps called 22 of 50 published cases of selective deposition rightly (44%), where always saying “no selectivity” gets 25."], "coverages": {"about": "An energy of adding is the equation's, for each molecule that was added since the row before, and is negative where that is favourable. Heights are those of each molecule's top atom above the clean face's four highest heavy atoms. The hidden share and the widest opening (a circle's diameter) are of the molecules' van der Waals spheres, seen from straight above. The spacing is the mean distance to the nearest molecule's foot. Charges are Bader's, for each molecule's largest fragment. All but the energies are r²SCAN+rVV10's.", "in_order": [{"molecules": 0, "per_nm2": 0.0, "dipole_e_Å": 0.1, "work_function_eV": 4.76}, {"molecules": 1, "per_nm2": 0.7, "energy_of_adding_eV": {"r²SCAN+rVV10": -1.28, "rev-vdW-DF2": -1.12, "optB88-vdW": -1.14, "RPBE": 0.14}, "bonds_to_the_face": {"C–Mo": {"for_each_molecule": 3.0, "mean_Å": 2.45}, "O–Mo": {"for_each_molecule": 1.0, "mean_Å": 2.17}}, "heights_Å": [5.9], "spacing_Å": 13.0, "hidden_share": 0.23, "widest_opening_Å": 8.6, "charge_e": -0.55, "dipole_e_Å": 0.78, "work_function_eV": 3.96}, {"molecules": 2, "per_nm2": 1.3, "bonds_to_the_face": {"C–Mo": {"for_each_molecule": 2.5, "mean_Å": 2.37}, "O–Mo": {"for_each_molecule": 1.0, "mean_Å": 2.21}}, "heights_Å": [6.0, 6.0], "spacing_Å": 4.3, "hidden_share": 0.44, "widest_opening_Å": 6.3, "charge_e": -0.58, "dipole_e_Å": 1.24, "work_function_eV": 3.42}, {"molecules": 3, "per_nm2": 2.0, "bonds_to_the_face": {"C–Mo": {"for_each_molecule": 2.0, "mean_Å": 2.34}, "O–Mo": {"for_each_molecule": 1.0, "mean_Å": 2.2}}, "heights_Å": [5.9, 5.9, 6.0], "spacing_Å": 5.4, "hidden_share": 0.68, "widest_opening_Å": 5.6, "charge_e": -0.61, "dipole_e_Å": 1.58, "work_function_eV": 3.02}, {"molecules": 4, "per_nm2": 2.6, "is": "the full layer", "bonds_to_the_face": {"C–Mo": {"for_each_molecule": 2.2, "mean_Å": 2.38}, "O–Mo": {"for_each_molecule": 1.0, "mean_Å": 2.22}}, "heights_Å": [5.6, 5.9, 5.9, 6.0], "spacing_Å": 5.2, "hidden_share": 0.87, "widest_opening_Å": 1.8, "charge_e": -0.63, "dipole_e_Å": 1.82, "work_function_eV": 2.72}, {"molecules": 5, "per_nm2": 3.3, "is": "one more than the full layer", "bonds_to_the_face": {"C–Mo": {"for_each_molecule": 2.8, "mean_Å": 2.42}, "O–Mo": {"for_each_molecule": 0.8, "mean_Å": 2.28}}, "heights_Å": [5.7, 5.9, 5.9, 6.0, 6.7], "spacing_Å": 4.4, "hidden_share": 0.95, "widest_opening_Å": 1.1, "charge_e": -0.64, "dipole_e_Å": 1.94, "work_function_eV": 2.56}]}, "full_layer": {"criterion": "By our own criterion the layer is full once further molecules would each gain over 0.9 eV less than the first, on average. That is, roughly and within bounds of our own, how much more weakly a molecule could bind and still be taken up and stay at 200 °C.", "molecules": 4, "per_nm2": 2.6, "count_by_each_method_among_the_listed_coverages": {"r²SCAN+rVV10": 4, "rev-vdW-DF2": 4, "optB88-vdW": 4, "RPBE": 4}}, "values": [{"quantity": "the energy of adding the first molecule", "eV": {"r²SCAN+rVV10": -1.28, "rev-vdW-DF2": -1.12, "optB88-vdW": -1.14, "RPBE": 0.14}, "agreement": "The slab's 3 methods with dispersion agree on the sign, and span 0.16 eV, or 12% of r²SCAN+rVV10's value. RPBE, without dispersion, has the opposite sign to r²SCAN+rVV10."}, {"quantity": "the mean energy of adding a molecule, up to the full layer", "eV": {"r²SCAN+rVV10": -1.19, "rev-vdW-DF2": -1.05, "optB88-vdW": -1.14, "RPBE": 0.41}, "agreement": "The slab's 3 methods with dispersion agree on the sign, and span 0.14 eV, or 12% of r²SCAN+rVV10's value. RPBE, without dispersion, has the opposite sign to r²SCAN+rVV10."}], "notes": ["On a 3×3 mesh of k-points, r²SCAN+rVV10 moves the first molecule's energy by -0.01 eV (1%).", "On a 3×3 mesh of k-points, r²SCAN+rVV10 moves the full layer's mean energy by +0.00 eV (0%).", "optB88-vdW's values are less sure, since the program warned of the cell with 5 molecules (density in vacuum).", "rev-vdW-DF2's values are less sure, since the program warned of the cell with 5 molecules (density in vacuum).", "RPBE's values are less sure, since the program warned of the cell with 5 molecules (density in vacuum)."], "structure": {"about": "The full layer as r²SCAN+rVV10 relaxed it, in Å, without the hydrogens on carbon. The vacuum lies along +z.", "cell_in_the_plane": [[12.96, 0.0], [-6.1, 11.86]], "molecules": ["Si 6.16 6.84 16.35; C 8.01 6.82 16.27; C 5.55 8.38 17.20; C 5.48 5.29 17.13; C 4.18 7.13 14.46; O 5.60 6.90 14.76", "Si -0.90 7.97 16.28; C -0.90 6.16 16.67; C 0.83 8.61 16.10; C -1.80 8.92 17.61; C -2.21 9.51 14.45; O -1.78 8.15 14.85", "Si -3.39 13.22 16.34; C -4.23 12.05 17.53; C -1.55 13.03 16.34; C -3.82 15.00 16.68; C -5.37 13.03 14.45; O -3.95 12.81 14.80", "Si 9.96 1.91 16.31; C 8.26 2.48 16.81; C 10.04 0.06 16.16; C 11.26 2.52 17.49; C 9.97 3.97 14.45; O 10.31 2.57 14.79"], "atoms_of_the_face_that_they_are_bonded_to": "Mo 6.13 6.47 12.67; Mo 3.84 8.64 12.63; Mo 3.40 5.96 12.65; Mo -1.17 10.29 12.61; Mo -1.56 7.50 12.70; Mo -1.94 4.85 12.64; Mo 2.70 0.61 12.66; Mo -3.79 9.68 12.65; Mo 8.39 4.27 12.63; Mo 0.42 2.72 12.61; Mo 0.00 0.02 12.65; Mo 10.63 2.12 12.65"}, "run_times": ["search for a layer's packing with the learned potential PET-MAD and D3(BJ), 7 runs (105 to 207 atoms): 240 to 1,243 s each on 32 vCPUs (AMD EPYC, Intel Xeon).", "r²SCAN+rVV10 relaxation, with the learned potential PET-MAD choosing the steps, 3 runs (88 to 139 atoms): 86 to 513 s each on 16 vCPUs (AMD EPYC).", "r²SCAN+rVV10 single point, with a search for lower electronic states, 10 runs (88 to 190 atoms): 847 to 2,077 s each on 16 vCPUs (AMD EPYC, Intel Xeon).", "anneals by molecular dynamics, and relaxations with a learned potential, and not DFT, 6 runs (105 to 190 atoms): 142 to 158 s each on one shared H100.", "r²SCAN+rVV10 start of a relaxation, with the learned potential PET-MAD choosing the steps, 30 runs (105 to 190 atoms): 162 to 751 s each on 16 vCPUs (AMD EPYC, Intel Xeon).", "r²SCAN+rVV10 relaxation of a molecule in the DFT code, with the learned potential PET-MAD choosing the steps, 2 runs (2 to 18 atoms): 11 to 52 s each on 8 vCPUs (AMD EPYC).", "r²SCAN+rVV10 single point of a molecule in the DFT code, with a search for lower electronic states, 2 runs (2 to 18 atoms): 20 to 48 s each on 8 vCPUs (AMD EPYC).", "search for a layer's weakest molecule with the learned potential PET-MAD and D3(BJ) (156 atoms): 135 s on 16 vCPUs (AMD EPYC).", "rev-vdW-DF2 single point, with a search for lower electronic states, 6 runs (88 to 173 atoms): 607 to 757 s each on 16 vCPUs (AMD EPYC).", "optB88-vdW single point, with a search for lower electronic states, 6 runs (88 to 173 atoms): 640 to 835 s each on 16 vCPUs (AMD EPYC).", "RPBE single point, with a search for lower electronic states, 6 runs (88 to 173 atoms): 542 to 854 s each on 16 vCPUs (AMD EPYC).", "rev-vdW-DF2 single point of a molecule in the DFT code, with a search for lower electronic states, 2 runs (2 to 18 atoms): 18 to 105 s each on 8 vCPUs (AMD EPYC, Intel Xeon).", "optB88-vdW single point of a molecule in the DFT code, with a search for lower electronic states, 2 runs (2 to 18 atoms): 16 to 100 s each on 8 vCPUs (AMD EPYC, Intel Xeon).", "RPBE single point of a molecule in the DFT code, with a search for lower electronic states, 2 runs (2 to 18 atoms): 9 to 34 s each on 8 vCPUs (AMD EPYC, Intel Xeon).", "r²SCAN+rVV10 single point, with a search for lower electronic states, 2 runs (105 to 156 atoms): 632 to 911 s each on 32 vCPUs (AMD EPYC)."]}